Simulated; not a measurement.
{"formula": "V2Ru3Si2", "space_group": "R3m", "property": "band gap", "method": {"name": "HSE06, without phonons or spin–orbit coupling, but for the values that name the coupling", "program": "dft", "known_error": "In our tests on 13 compounds of Ru, Rh or Os without moments, to which it gave under 2.3 eV, HSE06's gap was always wider than the measured one, by 0.35 eV on average."}, "notes": ["HSE06's band edges were sought on its k-mesh, at points where the ground state's bands lie at or near their edges, and where its own levels pointed to a narrower gap. So a place that symmetry doesn't fix is usually taken from those bands, and is only rough.", "The change that spin–orbit coupling makes to the gap is from HSE06 made self-consistent with it.", "Coordinates of k are in the reciprocal axes of the conventional cell."], "caution": "The crystal's structure or ground state is in some doubt; see the notes after the results.", "values": {"band_gap_eV": 0.76, "gap_type": "indirect", "valence_top_at": "Γ", "conduction_bottom_at": "zone-boundary point k = (0, 0.5, 1)", "least_direct_gap_eV": 1.4, "least_direct_gap_at": "near k = (0.08, 0.46, 1)", "band_gap_with_spin_orbit_eV": 0.74, "valence_top_with_spin_orbit_at": "near k = (0, 0, 0.75)", "least_direct_gap_with_spin_orbit_eV": 1.37}, "structure": {"cell": {"a": 4.103, "c": 19.985}, "sites": [["V", "3a", 0, 0, 0], ["V", "3a", 0, 0, 0.4884], ["Ru", "3a", 0, 0, 0.1198], ["Ru", "3a", 0, 0, 0.6185], ["Ru", "3a", 0, 0, 0.8696], ["Si", "3a", 0, 0, 0.2515], ["Si", "3a", 0, 0, 0.74]], "relaxed_in": "r²SCAN", "starting_structure": "a calculated one from the Open Quantum Materials Database"}, "ground_state": {"method": "r²SCAN", "program": "dft", "energy_above_hull_meV_per_atom": 49, "band_gap_eV": 0.0, "magnetic_order": "none"}, "notes_on_the_results": {"notes": ["The structure was relaxed as a metal's, since r²SCAN leaves it no gap.", "The remaining notes are on the crystal's structure and ground state.", "The ground state's bands, in r²SCAN, touch or overlap only slightly, and that functional can close a real gap."]}, "run_times": {"this_property": ["HSE06 single point with band energies (7 atoms, 196 k-points, bands at 4 k-points): 37 s on 16 vCPUs (AMD EPYC).", "r²SCAN+SOC single point with band energies (7 atoms, 256 k-points, with a search for the band edges over many further k-points): 10 s on 16 vCPUs (AMD EPYC).", "HSE06+SOC single point with band energies (7 atoms, 196 k-points, bands at 3 k-points): 6.3 min on 16 vCPUs (AMD EPYC).", "Together these used 1.9 vCPU-hours."]}}